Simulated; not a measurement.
{"formula": "BeIn2Po4", "space_group": "I-4", "property": "effective masses", "method": {"name": "r²SCAN+rVV10 without spin–orbit coupling or phonons, as the bare bands' conductivity masses, averaged over each edge's carriers at 300 K", "program": "The DFT code and BoltzTraP2 26.3.1", "known_error": "In our tests on two lead chalcogenides, of whose gaps spin–orbit coupling takes much, masses without it were about four times the measured ones or more."}, "notes": ["A carrier's mass is the harmonic mean over directions.", "The distance to the next band is the least at one k-point, among the states within 0.1 eV of the edge.", "Spin–orbit coupling splits a degenerate valence top, and can make the holes' density-of-states mass lighter.", "The remaining notes are on the crystal's structure and ground state.", "Nearly all the compounds of Po from which the hull is built are copies of like elements' compounds, so a missing competing phase is likelier than usual.", "Without spin–orbit coupling, the gap in r²SCAN+rVV10 of a compound of Pb, Bi or Po can be far wider than the real one, as it is in PbTe and Bi₂Te₃.", "With spin–orbit coupling a gap in r²SCAN+rVV10 is usually too narrow, so it needn't be nearer the real one than the gap without."], "caution": "Some of these results are doubtful; see the notes after them.", "values": {"electron_mass_mₑ": 0.075, "electron_masses_by_direction_mₑ": {"in the ab plane": 0.064, "along c": 0.11}, "electron_density_of_states_mass_mₑ": 0.069, "effective_density_of_conduction_states_at_300_K_per_cm3": 4.6e+17, "conduction_bottom_at": "Γ", "distance_to_the_next_conduction_band_eV": 0.45, "hole_mass_mₑ": 0.38, "hole_masses_by_direction_mₑ": {"in the ab plane": 0.36, "along c": 0.46}, "hole_density_of_states_mass_mₑ": 0.98, "effective_density_of_valence_states_at_300_K_per_cm3": 2.5e+19, "valence_top_at": "Γ", "distance_to_the_next_valence_band_eV": 0.0}, "structure": {"cell": {"a": 6.188, "c": 12.525}, "sites": [["Be", "2a", 0, 0, 0], ["In", "2b", 0, 0, 0.5], ["In", "2c", 0, 0.5, 0.25], ["Po", "8g", 0.1933, 0.2569, 0.8713]], "relaxed_in": "r²SCAN+rVV10", "starting_structure": "a guess, made by putting other elements into another crystal's structure, with its cell estimated from like compounds, by learned potentials and a fit to DFT's volumes"}, "ground_state": {"method": "r²SCAN+rVV10", "program": "dft", "energy_above_hull_meV_per_atom": 0, "magnetic_order": "none"}, "notes_on_the_results": {"notes": ["Spin–orbit coupling, which is left out, takes much of HSE06's gap, so the real masses may be far from these, and even several times lighter.", "Two bands meet at the valence top, to within 5 meV.", "With spin–orbit coupling HSE06 leaves little or no gap, so the real crystal may be a semimetal without these band edges."]}, "run_times": {"this_property": ["r²SCAN+rVV10 single point with band energies (7 atoms, 5×5×5 k-mesh, bands at 39 k-points): 79 s on 4 vCPUs (Intel Xeon).", "r²SCAN+rVV10 single point with band energies, 5 runs (7 atoms, 5×5×5 k-mesh): from 48 s (bands at 320 k-points) to 69 s (bands at 264 k-points) on 16 vCPUs (Intel Xeon), summing to 5.0 min.", "BoltzTraP2, band interpolation and Boltzmann transport (7 atoms, 5 bands, 732 irreducible k-points): 29 s on 4 vCPUs (AMD EPYC).", "Together these used 87 vCPU-minutes."]}}